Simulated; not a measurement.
{"formula": "Sc4Rh5Zn", "space_group": "P4/mmm", "property": "relaxed structure and formation energy", "method": {"name": "r²SCAN", "program": "dft", "known_error": "On alloys and other crystals with few anions or none in our tests, it missed measured formation enthalpies by 0.05 eV per atom and volumes by 1.5% on average. Its competing phases and elements may have used any of our builds. Put on one zero, their energies agreed within 0.13 meV per atom in nine of ten, but about one magnetic run in fifty ended in another state."}, "notes": ["A learned potential took the relaxation's first steps, and DFT finished it. No distortion of lower symmetry was looked for, except any that an order of spins or orbitals brings, so the crystal may be unstable against one.", "The hull is built from a list of measured and predicted phases of these elements, in the same method. Most of those were relaxed by a learned potential and then loosely by DFT, which in a few left the potential's cell as it was.", "In our tests the cohesive energies of 22 transition metals missed by 0.4 eV per atom on average, and a compound carries its elements' errors in proportion.", "The states at the Fermi level are averaged over about 0.1 eV.", "A label such as Sc1 counts that element's sites, in the structure's order.", "The formation energy is relative to hcp Sc (ferromagnetic in r²SCAN, unlike the real metal; the moments lower that metal by about 40 meV per Sc atom), fcc Rh and hcp Zn.", "Our list of phases has no other structure of this formula, so none was compared."], "values": {"formation_energy_eV_per_atom": -0.976, "energy_above_hull_meV_per_atom": 16, "cohesive_energy_eV_per_atom": 5.45, "band_gap_eV": 0.0, "states_at_fermi_level_per_eV_per_atom": 0.25, "unenhanced_sommerfeld_coefficient_mJ_per_K2_per_mol_of_atoms": 0.59, "density_g_per_cm3": 7.97, "volume_Å3_per_atom": 15.83, "magnetic_order": "none", "dimensions_of_bonding": 3, "is_polar": false, "nearest_neighbours_Å": {"Rh–Zn": 2.66, "Sc–Rh": 2.72}, "neighbours": {"Sc1": "8 Rh (4 at 2.75 and 4 at 2.77 Å) and 6 Sc (4 at 3.18 and 2 at 3.25 Å)", "Sc2": "8 Rh (4 at 2.72 and 4 at 2.80 Å), 1 Zn at 2.94 Å and 5 Sc (4 at 3.18 and 1 at 3.25 Å)", "Rh1": "8 Sc at 2.77 Å and 6 Rh (4 at 3.18 and 2 at 3.21 Å)", "Rh2": "8 Sc (4 at 2.75 and 4 at 2.80 Å) and 6 Rh (4 at 3.18, 1 at 3.19 and 1 at 3.21 Å)", "Rh3": "4 Zn at 2.66 Å, 4 Sc at 2.72 Å and 6 Rh (1 at 2.83, 4 at 3.18 and 1 at 3.19 Å)", "Zn": "8 Rh at 2.66 Å and 2 Sc at 2.94 Å"}, "shortest_distances_of_other_pairs_Å": {"Zn–Zn": 3.18}, "lowest_mixture_of_other_formulas": [{"formula": "Sc2Rh3Zn", "space_group": "P-3m1", "share_of_atoms": 0.6, "formation_energy_eV_per_atom": -0.936, "structure_is_from": "Alexandria"}, {"formula": "ScRh", "space_group": "Pm-3m", "share_of_atoms": 0.4, "formation_energy_eV_per_atom": -1.075, "structure_is_from": "the Materials Project"}], "energy_above_that_mixture_meV_per_atom": 16}, "structure": {"cell": {"a": 3.182, "c": 15.639}, "sites": [["Sc", "2g", 0, 0, 0.1038], ["Sc", "2g", 0, 0, 0.3117], ["Rh", "1c", 0.5, 0.5, 0], ["Rh", "2h", 0.5, 0.5, 0.2054], ["Rh", "2h", 0.5, 0.5, 0.4097], ["Zn", "1b", 0, 0, 0.5]], "relaxed_in": "r²SCAN", "before_relaxation": {"source": "a calculated one from the Open Quantum Materials Database", "space_group": "P4/mmm", "cell": {"a": 3.208, "c": 15.755}, "sites": [["Sc", "2g", 0, 0, 0.1037], ["Sc", "2g", 0, 0, 0.3113], ["Rh", "1c", 0.5, 0.5, 0], ["Rh", "2h", 0.5, 0.5, 0.2049], ["Rh", "2h", 0.5, 0.5, 0.4085], ["Zn", "1b", 0, 0, 0.5]]}}, "notes_on_the_results": {"notes": ["The relaxed crystal is itself among the listed phases, one from OQMD.", "No lower state came from starting with parallel spins."]}, "run_times": {"relaxation_and_ground_state": ["The learned potential PET-MAD, first guess at the structure, which DFT may not use (10 atoms): 12 s on 4 vCPUs (AMD EPYC).", "r²SCAN single point, 5 runs (10 atoms): from 9 s (256 k-points, light settings) to 18 s (576 k-points) on 4 vCPUs (AMD EPYC), summing to 75 s.", "r²SCAN relaxation (10 atoms, 288 k-points, 5 steps): 11 s on 16 vCPUs (AMD EPYC).", "r²SCAN single point with band energies (10 atoms, 288 k-points, bands at 162 k-points): 12 s on 16 vCPUs (AMD EPYC).", "Together these used 12 vCPU-minutes."]}}